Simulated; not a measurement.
{"formula": "Ba4AuTe3", "space_group": "Pmmm", "property": "Bader charges", "method": {"name": "r²SCAN+rVV10, with Bader's analysis of the density", "program": "our DFT code", "known_error": "In our tests on over 100 crystals, our DFT code's and VASP's mean charges of an element differed by 0.01 e in the median, and by about 0.3 e at most, in perchlorates, where our DFT code's match a calculation with all the electrons."}, "notes": ["A Bader charge is not an oxidation state: in a salt it's usually smaller, and in an alloy it also counts how the atoms share the space.", "Our own script averages the atoms' charges, and gives any maximum of the density on a bond between two like atoms of a non-metal or metalloid to those atoms.", "Electrons between the atoms, as in an electride, count as an atom's unless the density has a maximum there.", "The values leave out spin–orbit coupling."], "caution": "The crystal's structure or ground state is in some doubt; see the notes after the results.", "structure": {"cell": {"a": 4.893, "b": 6.953, "c": 9.825}, "sites": [["Ba", "1a", 0, 0, 0], ["Ba", "1c", 0, 0, 0.5], ["Ba", "2t", 0.5, 0.5, 0.2432], ["Au", "1e", 0, 0.5, 0], ["Te", "1g", 0, 0.5, 0.5], ["Te", "2s", 0.5, 0, 0.2493]], "relaxed_in": "r²SCAN+rVV10", "starting_structure": "a calculated one from the Open Quantum Materials Database"}, "values": {"mean_charges_e": {"Ba": 1.37, "Au": -1.24, "Te": -1.42}, "mean_basin_volumes_Å3": {"Ba": 30.0, "Au": 48.8, "Te": 55.1}}, "ground_state": {"method": "r²SCAN+rVV10", "program": "our DFT code", "energy_above_hull_meV_per_atom": 93, "magnetic_order": "ferromagnetic", "kind_of_order_is_decided_in_this_method": false}, "notes_on_the_results": {"notes": ["The remaining notes are on the crystal's structure and ground state.", "The crystal's relaxation began in space group Pm with 8 atoms in the primitive cell, and ended within 0.03 Å of the higher symmetry of space group Pmmm.", "The magnetic order is undecided, since no order with opposed spins was tried. DFT often gives a metal weak moments that the real one lacks, so this one's may not be real."]}, "run_times": {"this_property": ["Our DFT code, r²SCAN+rVV10 single point with Bader charges (8 atoms, 240 k-points, spin-polarised): 8.1 min on 16 vCPUs (Intel Xeon)."]}}